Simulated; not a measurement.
{"formula": "CaRh3P2", "space_group": "C2/m", "property": "orbital make-up of the electronic states", "method": {"name": "r²SCAN, with Löwdin's projections of the states", "program": "our DFT code", "known_error": "In our tests on 61 crystals, our DFT code and VASP agreed within 0.05 eV on a centre and 1 point on a share nine times in ten, but another choice of orbitals often changes a share by 10 to 60% of itself, and typically moves a centre by 0.1 eV, or by 0.3 for an early metal's d and 0.7 for a metal's p."}, "notes": ["Our DFT code projects the states on free atoms' orbitals, made orthogonal by Löwdin's method, and our own script averages over energy, so counts and shares are approximate.", "A shell's centre is the mean energy of the middle 80% of its filled states, over all its element's atoms, and its marks are the means around their 10% and 90% points. Its count includes its share of the bonds, so a formally empty shell has one too.", "Energies are from the Fermi level, and states are counted down to −12 eV, or −17 for P 3p. A shell may have gaps between its marks, so its centre is a mean and needn't be a level. Weight in a distant band can pull a mark far out, and the centre too.", "Densities of states are of both spins, and are converged to about 5%, except beside narrow peaks and in dips. Those at the Fermi level are averaged over about 0.1 eV, so beside a steep edge they take in its tail.", "The rest of the states lies in shells that aren't named, such as most elements' outer s, or in no orbital, as between the atoms. Most metals' empty p shells aren't projected on, so their neighbours' counts and shares take in part of that weight.", "The empty d shell of Ca is projected on for the shares, and not for the counts.", "The d shell of Ca is wide enough to take in part of the neighbours' states, so its weight at the Fermi level can be too high."], "values": {"filled_shells": {"Rh 4d": {"electrons_per_atom": 8.4, "centre_eV": -2.97, "lower_mark_eV": -5.7, "upper_mark_eV": -1.1}, "P 3p": {"electrons_per_atom": 3.6, "centre_eV": -4.73, "lower_mark_eV": -6.7, "upper_mark_eV": -1.3}}, "states_at_the_fermi_level_per_eV_per_atom": 0.34, "mean_states_per_eV_per_atom_in_ranges_from_the_fermi_level": {"−1.5 to 0 eV": 0.73, "−0.3 to 0 eV": 0.35, "0 to 0.3 eV": 0.36, "0 to 1.5 eV": 0.4}, "shares_at_the_fermi_level_percent": {"Rh 4d": 60, "P 3p": 23, "Ca 3d": 8, "the rest": 9}, "states_at_the_fermi_level_per_eV_per_atom_of_its_element": {"Ca 3d": 0.16, "Rh 4d": 0.41, "P 3p": 0.23}}, "structure": {"cell": {"a": 15.609, "b": 3.857, "c": 9.664, "beta": 107.43}, "sites": [["Ca", "2a", 0, 0, 0], ["Ca", "4i", 0.158, 0, 0.6952], ["Rh", "2d", 0, 0.5, 0.5], ["Rh", "4i", 0.0359, 0, 0.3184], ["Rh", "4i", 0.2191, 0, 0.398], ["Rh", "4i", 0.321, 0, 0.0427], ["Rh", "4i", 0.3713, 0, 0.7909], ["P", "4i", 0.1963, 0, 0.1325], ["P", "4i", 0.3623, 0, 0.5499], ["P", "4i", 0.4594, 0, 0.2201]], "relaxed_in": "r²SCAN", "starting_structure": "a calculated one from the Alexandria database"}, "ground_state": {"method": "r²SCAN", "program": "our DFT code", "energy_above_hull_meV_per_atom": 42, "magnetic_order": "none"}, "notes_on_the_results": {"notes": ["Within 1.5 eV of the Fermi level the density of states, per eV and atom and averaged over about 0.1 eV, is highest (1.34) at the lower end of that range. Within 1.5 eV of the Fermi level it is lowest (0.27) at +0.50 eV."]}, "run_times": {"this_property": ["Our DFT code, r²SCAN single point with density of states, 2 runs (18 atoms, 400 k-points, 2,268-point k-mesh for the density of states): 3.0 to 5.3 min each on 16 vCPUs (Intel Xeon).", "Of these, the runs added for the analysis of the shells (methods run: r²SCAN) used 47 vCPU-minutes.", "Of these, the runs added for the analysis of the Fermi level (methods run: r²SCAN) used 85 vCPU-minutes.", "A calculation may also rest on runs that weren't added for it."]}}